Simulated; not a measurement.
{"formula": "Sr2TeBrCl", "space_group": "C2/m", "property": "refractive index and optical absorption", "method": {"name": "r²SCAN+rVV10 by independent particles, moved to HSE06's gap, without excitons, local fields, phonons or spin–orbit coupling", "program": "dft", "known_error": "In our tests on 54 crystals with direct gaps over 1.2 eV, it missed the refractive index measured below the gap by 3% on average, while Abbe numbers were about a quarter too high, and absorption near the edge was often only half the measured."}, "notes": ["If p, d or f levels of Te form a band edge, spin–orbit coupling mixes them, which can brighten a weak or forbidden transition, though not one that parity forbids, and can shrink the spread between polarisations.", "The onsets share the error of HSE06's gap. In our tests on 150 semiconductors to which it gave 1 to 4 eV, HSE06 missed the measured gap by 0.3 eV on average, and was up to about 1 eV too narrow in ionic ones.", "Coordinates of k are in the reciprocal axes of the conventional cell.", "The remaining notes are on the crystal's structure and ground state.", "The gap in r²SCAN+rVV10 is typically 20 to 30% too narrow, by our tests.", "With spin–orbit coupling a gap in r²SCAN+rVV10 is usually too narrow, so it needn't be nearer the real one than the gap without."], "caution": "Some of these results are doubtful; see the notes after them.", "structure": {"cell": {"a": 16.949, "b": 4.58, "c": 10.253, "beta": 107.33}, "sites": [["Sr", "4i", 0.149, 0, 0.3433], ["Sr", "4i", 0.3407, 0, 0.1787], ["Te", "4i", 0.3067, 0, 0.8509], ["Br", "4i", 0.0358, 0, 0.7221], ["Cl", "4i", 0.3339, 0, 0.4692]], "relaxed_in": "r²SCAN+rVV10", "starting_structure": "a calculated one from the Alexandria database"}, "values": {"refractive_index_at_long_wavelengths": 1.9, "electronic_permittivity": 3.61, "refractive_index_at_589_nm": 1.97, "refractive_index_at_589_nm_by_polarisation": {"at 47° from a": 1.92, "at 30° from c": 1.98, "along b": 2.01}, "birefringence_at_long_wavelengths": 0.07, "birefringence_at_589_nm": 0.092, "abbe_number": 17, "onset_of_direct_absorption_at_1_per_μm_eV": 3.94, "onset_above_band_gap_eV": 0.22, "onset_of_direct_absorption_at_10_per_μm_eV": 4.18, "direct_absorption_at_589_nm_per_μm": 0, "efficiency_of_an_ideal_solar_cell_0.5_μm_thick_by_direct_absorption_percent": 0.1}, "ground_state": {"method": "r²SCAN+rVV10", "program": "dft", "energy_above_hull_meV_per_atom": 122, "magnetic_order": "none"}, "notes_on_the_results": {"notes": ["Every transition is moved up by 0.47 eV, which makes the least direct gap 3.72 eV, as in HSE06. That is also its band gap.", "The transition across r²SCAN+rVV10's least direct gap, at the zone-boundary point k = (1, 0, 0), is forbidden or nearly so: its Kane energy 2|p|²/m is under 0.01 eV. The first transition at that point whose mean Kane energy is 1 eV or more lies 0.23 eV higher.", "Some polarisation reaches 1 per μm at 3.90 eV, and at 4.28 eV all of them do, a spread of 0.38 eV. The first polarisation lies along b and the last at 49° from c, 90° apart.", "Up to 11 eV, the mean ε₂, smoothed by 0.1 eV, has peaks of 4.4 at 5.0 eV, 4.7 at 5.7 eV and 4.3 at 8.3 eV.", "Spin–orbit coupling, which is left out, narrows the least direct gap by 0.13 eV, and may move the onsets by as much."]}, "run_times": {"this_property": ["HSE06 single point with band energies (10 atoms, 16 k-points, bands at 5 k-points): 8 s on 16 vCPUs (AMD EPYC).", "r²SCAN+rVV10 single point with independent-particle optics (10 atoms, 60 k-points, 135 bands, k·p interpolation between the k-points): 38 s on 4 vCPUs (AMD EPYC).", "r²SCAN+rVV10 single point with independent-particle optics (10 atoms, 60 k-points, 1 k-point for the optics, 46 empty bands): 20 s on 4 vCPUs (AMD EPYC).", "Together these used 6.0 vCPU-minutes."]}}